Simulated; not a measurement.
{"formula": "Sr2NdSbO6", "space_group": "P2_1/c", "property": "Mössbauer parameters", "of": {"nucleus": "121Sb"}, "method": {"name": "r²SCAN", "program": "our DFT code", "known_error": "In our tests its isomer shifts missed 16 measured ones by 0.5 mm/s on average, and its quadrupole couplings missed 83 measured ones of various elements, three of them Sb's, by 10% in the median."}, "notes": ["The parameters are for atoms at rest. Velocities are for the γ ray of 37.13 keV. The coupling is eQVzz, for the ground level's tabulated quadrupole moment Q of −543 mb (Stone, IAEA, INDC(NDS)-0833, 2021).", "The isomer shift is against InSb, from the density at the nucleus by a straight line that is fitted to the measured shifts of 16 sites. In our tests that line put InSb itself at +0.47 mm/s, and not at zero. How well it ranks similar crystals hasn't been tested. Any hyperfine field from the 4f moments of Nd is left out.", "Spin–orbit coupling is left out, which can move the gradients at and beside Sb. In our tests it moved some heavy elements' by next to nothing, and Bi's in Bi₂Se₃ by over half.", "Where the asymmetry is near 1, the signs and Vzz's axis say little.", "The remaining notes are on the crystal's structure and ground state.", "Nd is calculated as trivalent, with its 4f electrons held in the core, so their moment and levels are left out. Its PAW file is pslibrary's, regenerated with an added f projector that was set by agreement with VASP.", "The gap in r²SCAN is usually too narrow, but the 4f levels that are left out, above all Pr's and Tb's, can really lie inside a wide gap, and make the real one narrower still.", "The ground state's values with spin–orbit coupling are our DFT code's without it, plus the changes that VASP finds in r²SCAN, since our DFT code can't add it with our PAW files that hold 4f electrons in the core."], "caution": "The crystal's structure or ground state is in some doubt; see the notes after the results.", "values": {"sites": {"Sb": {"isomer_shift_mm_per_s": 8.18, "quadrupole_coupling_mm_per_s": 0.52, "Vzz_1e21_V_per_m2": 1.19, "asymmetry": 0.98}}}, "structure": {"cell": {"a": 5.883, "b": 6, "c": 10.21, "beta": 124.8}, "sites": [["Sr", "4e", 0.2612, 0.0418, 0.75], ["Nd", "2a", 0, 0, 0], ["Sb", "2d", 0.5, 0, 0.5], ["O", "4e", 0.1817, 0.0314, 0.2716], ["O", "4e", 0.2735, 0.6894, 0.045], ["O", "4e", 0.3669, 0.2281, 0.0513]], "relaxed_in": "r²SCAN", "starting_structure": "a calculated one from the Open Quantum Materials Database"}, "ground_state": {"method": "r²SCAN", "program": "our DFT code", "energy_above_hull_meV_per_atom": 0, "magnetic_order_without_4f_moments": "none"}, "notes_on_the_results": {"notes": ["At Sb the asymmetry is so near 1 that the quadrupole coupling and Vzz have no sign.", "By Löwdin's projections, Sb's valence shell holds 0.95 s and 1.78 p electrons, of which the p orbital along the axis of Vzz holds 0.59 electrons, and the two across it 0.60 each on average. These counts move charge from anions to cations, so they compare only between sites with like neighbours, and to about 0.03 electron. In our tests an imbalance of under 0.2 electron followed the gradient poorly. In a few test crystals an s electron was worth about −19 mm/s of shift, and a p electron +1.", "The remaining notes are on the crystal's structure and ground state.", "Learned potentials relaxed some other structures of this formula and put them higher, and DFT didn't calculate them, so one may still be lower."]}, "run_times": {"this_property": ["Our DFT code, r²SCAN single point with electric field gradients (20 atoms, 140 k-points): 11 s on 16 vCPUs (AMD EPYC).", "Our DFT code, r²SCAN single point (20 atoms, 140 k-points): 16 s on 16 vCPUs (AMD EPYC).", "Together these used 7.2 vCPU-minutes."]}}